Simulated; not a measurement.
{"formula": "GaN", "space_group": "P6_3mc", "property": "the electronic permittivity and Born charges in a chosen functional, on the same structure", "method": {"name": "the electrons' response, starting from the crystal as relaxed in r²SCAN", "program": "our DFT code", "settings": {"functional": "hse06"}, "run_in": "HSE06", "as_run": ["Our DFT code calculated the response to a field by perturbation theory in HSE06, on the structure from r²SCAN."], "by_quantity": ["birefringence: HSE06, on the structure from r²SCAN, of the electrons alone, at long wavelengths; in size", "electronic permittivity: HSE06, on the structure from r²SCAN", "refractive index: HSE06, on the structure from r²SCAN, of the electrons alone, at long wavelengths"], "in_general": "Perturbation theory in the chosen functional, with no U, gives the electrons' response to a uniform field, with local fields and exchange and correlation. The structure and magnetic order stay the ground state's, so a difference between functionals is the electrons' alone. Against about 20 crystals' measurements, the mean permittivity in PBEsol was typically 10% high, in r²SCAN 4% high and in HSE06 2% off, more at narrow gaps. Our DFT code, or in a repeat VASP, gives the permittivity and the Born charges, and our own scripts impose the crystal's symmetry and the charges' sum rule, and take square roots for the indices."}, "notes": ["Our DFT code calculated the response to a field by perturbation theory in HSE06, on the structure from r²SCAN."], "structure": {"cell": {"a": 3.183, "c": 5.183}, "sites": [["Ga", "2b", "1/3", "2/3", 0], ["N", "2b", "1/3", "2/3", 0.3769]], "relaxed_in": "r²SCAN", "starting_structure": "a calculated one from the Materials Project"}, "values": {"electronic_permittivity_in_HSE06": 5.13, "refractive_index_in_HSE06": 2.264, "birefringence_in_HSE06": 0.033}, "notes_on_the_results": {"notes": ["Electronic permittivity ε∞, with the ions held: 5.08 in the plane of a and b and 5.23 along c, with a mean of 5.13. Well below the gap and above the vibrations, the mean gives a refractive index of 2.264, and the birefringence is 0.033, with the higher index for a field along c.", "Born charges in e, as means over directions: Ga +2.69, N −2.69."]}, "run_times": {"this_calculation": ["Our DFT code, HSE06 single point (4 atoms, 144 k-points): 30 s on 16 vCPUs (Intel Xeon).", "Our DFT code, HSE06 DFPT permittivity and Born charges with their ground state (4 atoms, 144 k-points, 600-point k-mesh for the field's response in a reduced basis, 48-point k-mesh for the exact exchange in that response): 67 s on 16 vCPUs (Intel Xeon).", "Together these used 26 vCPU-minutes."]}}